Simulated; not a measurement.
{"formula": "AgScI4", "space_group": "P2/m", "property": "one free layer's structure and bands, and the energy to peel it off the crystal", "method": {"name": "r²SCAN+rVV10, with HSE06 for the gap that is marked so", "program": "dft", "known_error": "In our tests its exfoliation energies lay within the wide scatter of measurements for three crystals and 35% under the one measurement for a fourth, the gaps of 11 monolayers were on average a fifth narrower than tunnelling spectra give on a substrate (which itself narrows them), and the ionisation energies of three dichalcogenides were within 0.15 eV of the usual values on a substrate, so that with the narrow gaps their affinities came out 0.4 to 0.6 eV too large, while wide-gap BN's ionisation energy was 1.5 eV too small. Those tests were all without HSE06."}, "notes": ["X lies along the layer's a, and Y along its b.", "The layer's other figures leave out spin–orbit coupling.", "The shortest contact between the crystal's layers is I–I.", "The layer was relaxed with about 14 Å of vacuum between its images, keeping its symmetry, and wasn't tested for distortions or unstable vibrations. Its cell is converged to about 0.3% by its stress, with any steps made between relaxations in fixed cells.", "The space group and the ground state are the bulk crystal's, as are the sizes of the errors in the later notes, though their warnings about the method hold for the layer too.", "The remaining notes are on the crystal's structure and ground state.", "r²SCAN+rVV10 puts Cu's and Ag's filled d levels too high, so such a compound's gap is typically 1 to 2 eV too narrow, and can close."], "caution": "Some of these results are doubtful; see the notes after them.", "structure": {"free_layer": {"layer_group_in_its_standard_setting": "p2/m11", "cell": {"a": 4.176, "b": 7.429, "gamma": 90.0}, "columns": ["element", "x", "y", "height_Å"], "atoms": [["Ag", 0.0, 0.0, 0.0], ["Sc", 0.5, 0.5, 0.0], ["I", 0.0, 0.6458, -1.742], ["I", 0.5, 0.1819, -1.615], ["I", 0.5, 0.8181, 1.615], ["I", 0.0, 0.3542, 1.742]], "relaxed_in": "r²SCAN+rVV10"}, "bulk_crystal": {"cell": {"a": 6.804, "b": 4.17, "c": 7.388, "beta": 90.92}, "sites": [["Ag", "1a", 0, 0, 0], ["Sc", "1f", 0, 0.5, 0.5], ["I", "2m", 0.253, 0, 0.6533], ["I", "2n", 0.242, 0.5, 0.1849]], "relaxed_in": "r²SCAN+rVV10", "starting_structure": "a calculated one from the Alexandria database"}}, "values": {"exfoliation_energy_meV_per_Å2": 13.3, "exfoliation_energy_meV_per_atom": 68, "layer_band_gap_eV": 1.13, "layer_gap_is_direct": null, "layer_least_direct_gap_eV": 1.13, "layer_least_direct_gap_at": "Y", "layer_band_gap_hse06_eV": 1.9, "layer_band_gap_with_spin_orbit_eV": 1.1, "layer_ionisation_energy_eV": 5.63, "layer_electron_affinity_eV": 4.5, "layer_magnetic_order": "none", "layer_thickness_between_outermost_nuclei_Å": 3.48, "layer_strain_when_freed_percent": {"least": 0.1, "greatest": 0.6}, "layer_spacing_in_the_crystal_Å": 6.8, "shortest_contact_between_layers_Å": 4.08}, "ground_state": {"method": "r²SCAN+rVV10", "program": "dft", "energy_above_hull_meV_per_atom": 30, "magnetic_order": "none"}, "notes_on_the_results": {"notes": ["The layer's gap comes out indirect, with its valence top at Y and its conduction bottom at Γ, but by under 0.1 eV, too little for the method to settle.", "In HSE06, by the DFT code, at the same positions and without spin–orbit coupling, the layer's gap is 1.90 eV, direct or nearly so. The crystal's gap in HSE06 is 1.86 eV.", "In the DFT code's r²SCAN+rVV10, the layer's gap is 1.10 eV with spin–orbit coupling and 1.13 eV without."]}, "run_times": {"this_property": ["r²SCAN+rVV10 single point, 10 runs (6 atoms): from 8 s (72 k-points) to 20 s (12 k-points, cell with vacuum) on 4 vCPUs (Intel Xeon), summing to 2.2 min.", "r²SCAN+rVV10 relaxation in a fixed cell, 4 runs (6 atoms, 18 k-points, cell with vacuum): from 26 s (4 steps) to 40 s (5 steps) on 4 vCPUs (Intel Xeon), summing to 2.0 min.", "r²SCAN+rVV10 single point with band energies, 2 runs (6 atoms, bands at 45 k-points, cell with vacuum): 10 s (16 k-points) and 23 s (18 k-points) on 16 vCPUs (Intel Xeon).", "r²SCAN+rVV10 single point with band energies, 4 runs (6 atoms, cell with vacuum): from 11 s (18 k-points, bands at 37 k-points) to 29 s (16 k-points, bands at 10 k-points) on 4 vCPUs, summing to 83 s.", "HSE06 single point with band energies (6 atoms, 30 k-points, bands at 5 k-points): 35 s on 32 vCPUs (Intel Xeon).", "HSE06 single point with band energies (6 atoms, 80 k-points, bands at 3 k-points): 30 s on 16 vCPUs (Intel Xeon).", "r²SCAN+rVV10+SOC single point with band energies (6 atoms, 12 k-points, bands at 11 k-points, cell with vacuum): 8 s on 16 vCPUs (AMD EPYC).", "Together these used 60 vCPU-minutes."]}}